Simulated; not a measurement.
{"material": "amorphous As₂₅Ge₇Sb₆Te₆₂", "family": "infrared chalcogenide glasses", "design": {"base": "Te", "second": "Sb", "second_percent": 6, "third": "Ge", "third_percent": 7, "fourth": "As", "fourth_percent": 25}, "nominal_atomic_percent": {"As": 25.0, "Ge": 7.0, "Sb": 6.0, "Te": 62.0}, "method": "A learned potential (a NEP) cooled 6 melts of about 100 atoms (starting temperature 1200 K) at 0.7 K/ps, under 0.3 GPa, and another, PET-MAD, annealed them. r²SCAN+rVV10 then relaxed each glass's atoms and volume at 0 K. The melts were cooled under a load, which was chosen to bring six trial glasses near their measured densities. So fast a quench leaves more disorder than a real glass has, and the composition may really crystallise or unmix. The cells were relaxed in r²SCAN+rVV10 at one k-point, without spin, first by VASP and then more tightly by our DFT code, which moved a cell's atoms by up to 0.16 Å. The density, the neighbours, the spectrum and HSE06's levels are our DFT code's, of the cells as it left them. The moduli, the formation energy and any dielectric constant are VASP's, of the cells as VASP had left them. A cell counts as relaxed if no force is over 0.15 eV/Å. A learned potential proposes how the ions follow a strain or a field, and directions in which it slides are pinned. That can leave one cell's modulus a fifth too high. The moduli are Voigt's averages, an upper bound. Neighbours are counted within 0.4 Å of the sum of their covalent radii but not across four-membered rings, and their means are over the atoms. The mean bond length averages each kind of bond's median. The formation energy is from the elements' crystals and molecules, whose runs had their own cutoff and k-meshes, with no correction. The electrons' responses are plain r²SCAN's. The spectrum is our DFT code's, of independent electrons on a 2×2×2 mesh, with the empty bands raised by HSE06's shift. Tauc's line is fitted where α is 100,000 to 400,000 per cm. The index is at 1550 nm, from that spectrum alone. The index leaves out the defects' absorption, below the Tauc gap or under 0.25 eV in r²SCAN. A nearly gapless cell's index can be a fifth from the others'. The gap between a cell's HSE06 levels is left out where its gap at Γ in r²SCAN+rVV10 is under 0.25 eV, as such a cell may have a lower state with spin. In plain r²SCAN the mean gap of the cells whose HSE06 gaps are given is 0.43 eV at Γ, but 0.26 eV on the spectrum's mesh, so a gap at Γ can overstate a cell's band gap.", "check_against_measurements": {"summary": "Against measurements on chalcogenide films and glasses, this method's mean error, and its root-mean-square error in a change, were: density 3% low and 4% (32 cases, and 1 with no value); Young's modulus 14% low and 20% (32 cases); index 7% high and 11% (18 cases); dielectric constant κ 4% high and 24% (8 cases, and 2 with no value); Tauc gap 22% low and 29% (27 cases). Over amorphous materials of all sorts, they were 1% high and 2% for 50 bond lengths, and 1% high and 13% for 53 coordination numbers. Between like materials the Tauc gap did no better than predicting no change. There were too few cases to judge dielectric constant κ. No formation energy or thermal conductivity was compared. The check didn't have our DFT code's relaxation, spectra and levels, so the errors with those are untested.", "properties": {"density": {"bar": "met", "least_change_taken_as_resolved": "10%"}, "Young's modulus": {"bar": "missed, with an error in a change of 20%, against a bar of 13% and 44% for predicting no change", "least_change_taken_as_resolved": "22%"}, "refractive index": {"bar": "missed, with an error in a change of 11%, against a bar of 3.5% and 22% for predicting no change", "least_change_taken_as_resolved": "13%"}, "mean bond length": {"bar": "missed, with an error in a change of 2.7% among films, against a bar of 2% and 22% for predicting no change", "least_change_taken_as_resolved": "4%"}, "mean coordination number": {"bar": "missed, with an error in a change of 13% (15% among films), against a bar of 10% and 69% for predicting no change", "least_change_taken_as_resolved": "17%"}}, "failed": {"Tauc gap, between like materials": "an error in a change of 29%, against a bar of 9% and 24% for predicting no change"}}, "density_g_per_cm3": {"mean": 5.474, "standard_error": 0.04, "cells": 6}, "youngs_modulus_gpa": null, "refractive_index": {"mean": 4.497, "standard_error": 0.109, "cells": 6}, "tauc_gap_ev": {"mean": 0.63, "standard_error": 0.026, "cells": 6}, "mean_coordination": {"mean": 2.587, "standard_error": 0.023, "cells": 6}, "mean_bond_length_angstrom": {"mean": 2.701, "standard_error": 0.003, "cells": 6}, "formation_energy_ev_per_atom": {"mean": 0.087, "standard_error": 0.003, "cells": 6}, "reuss_lower_bound_on_youngs_modulus_gpa": null, "neighbours": {"As": {"As": {"number": 1.053, "median_distance_angstrom": 2.494}, "Ge": {"number": 0.173, "median_distance_angstrom": 2.481}, "Sb": {"number": 0.067, "median_distance_angstrom": 2.723}, "Te": {"number": 1.733, "median_distance_angstrom": 2.648}}, "Ge": {"As": {"number": 0.619, "median_distance_angstrom": 2.481}, "Ge": {"number": 0.048, "median_distance_angstrom": 2.48}, "Te": {"number": 3.19, "median_distance_angstrom": 2.629}}, "Sb": {"As": {"number": 0.278, "median_distance_angstrom": 2.723}, "Te": {"number": 3.167, "median_distance_angstrom": 2.892}}, "Te": {"As": {"number": 0.699, "median_distance_angstrom": 2.648}, "Ge": {"number": 0.36, "median_distance_angstrom": 2.629}, "Sb": {"number": 0.306, "median_distance_angstrom": 2.892}, "Te": {"number": 0.817, "median_distance_angstrom": 2.858}}}, "spectrum": {"note": "Near and below the gap it includes the defect states that so fast a quench leaves. There one cell's transition can dominate, and so coarse a mesh can exaggerate it. Points that those lowest transitions dominate are left out.", "photon_energy_ev": [0.1, 1.1, 1.6, 2.1, 2.6, 3.1, 3.6], "epsilon_2": [0.0, 7.089, 13.845, 17.23, 17.929, 16.103, 13.683]}, "each_cells_hse06_gap_between_levels_at_gamma_ev": [0.983, 0.742, null, 0.413, 0.379, 0.641], "hse06_shift_of_the_spectrum_ev": 0.284, "each_cells_refractive_index": [4.551, 4.936, 4.539, 4.305, 4.219, 4.446], "notes_on_the_results": {"why_null": "Values of youngs_modulus_gpa and reuss_lower_bound_on_youngs_modulus_gpa that aren't known to be sound are left out.", "remarks": ["Cell 1 gave no response to a field. The electrons didn't reach self-consistency.", "Cell 2 gave no response to a field. The electrons didn't reach self-consistency.", "Cell 3 gave no response to a field. As VASP had left it, its gap in r²SCAN is under 0.25 eV, which is too narrow for a finite field.", "Cell 4 gave no response to a field. As VASP had left it, its gap in r²SCAN is under 0.25 eV on the spectrum's finer mesh, which is too narrow for a finite field, and its response is left out.", "HSE06's highest filled and lowest empty levels at Γ may be a defect's.", "HSE06's shift is how much further apart it puts the six levels on each side of the gap, on average, than r²SCAN does.", "Tauc's line is fitted to the cells' mean r²SCAN spectrum of independent electrons, raised by HSE06's shift, where α is 100,000 to 400,000 cm⁻¹.", "The cells that have a spectrum have a mean density of 5.474 g/cm³.", "These cells' mean spectrum absorbs at the index's wavelength (α is about 40,000 cm⁻¹), so that figure is the real part."]}, "run_times": ["melt and quench on a learned NEP in LAMMPS, and an anneal on PET-MAD-S 1.6, 6 runs (97 to 103 atoms): 1,102 to 1,328 s each on 4 vCPUs (AMD EPYC).", "r²SCAN+rVV10 relaxation in our DFT code, 6 runs (97 to 103 atoms): 83 to 239 s each on 8 vCPUs (AMD EPYC, Intel Xeon).", "r²SCAN optical spectrum and HSE06 levels in our DFT code, 6 runs (97 to 103 atoms): 109 to 171 s each on 16 vCPUs (AMD EPYC, Intel Xeon)."]}